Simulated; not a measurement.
{"formula": "InSn5", "space_group": "Cmmm", "property": "orbital make-up of the electronic states", "method": {"name": "r²SCAN, with Löwdin's projections of the states", "program": "our DFT code", "known_error": "In our tests on 61 crystals, our DFT code and VASP agreed within 0.05 eV on a centre and 1 point on a share nine times in ten, but another choice of orbitals often changes a share by 10 to 60% of itself, and typically moves a centre by 0.1 eV, or by 0.3 for an early metal's d and 0.7 for a metal's p."}, "notes": ["Our DFT code projects the states on free atoms' orbitals, made orthogonal by Löwdin's method, and our own script averages over energy, so counts and shares are approximate.", "A shell's centre is the mean energy of the middle 80% of its filled states, over all its element's atoms, and its marks are the means around their 10% and 90% points. Its count includes its share of the bonds, so a formally empty shell has one too.", "Energies are from the Fermi level, and states are counted down to −17 eV. A shell may have gaps between its marks, so its centre is a mean and needn't be a level. Weight in a distant band can pull a mark far out, and the centre too.", "Densities of states are of both spins, and are converged to about 5%, except beside narrow peaks and in dips. Those at the Fermi level are averaged over about 0.1 eV, so beside a steep edge they take in its tail.", "The rest of the states lies in shells that aren't named, such as most elements' outer s, or in no orbital, as between the atoms.", "These states are calculated without spin–orbit coupling, which would split In 5p and Sn 5p.", "The remaining notes are on the crystal's structure and ground state.", "r²SCAN puts grey tin, the reference for Sn, about 0.1 eV per atom too far below white tin, the metal (against the real difference in Mehl et al., arXiv:2010.07168). So a metal's formation energy can be about 0.1 eV too high for each Sn atom, as our fit to measured intermetallics also finds, with a wide scatter. That changes its energy above the hull only where elemental Sn is a competing phase."], "caution": "The crystal's structure or ground state is in some doubt; see the notes after the results.", "values": {"filled_shells": {"In 5s": {"electrons_per_atom": 1.4, "centre_eV": -4.48, "lower_mark_eV": -8.6, "upper_mark_eV": -1.0}, "In 5p": {"electrons_per_atom": 1.7, "centre_eV": -4.24, "lower_mark_eV": -9.4, "upper_mark_eV": -0.6}, "Sn 5s": {"electrons_per_atom": 1.7, "centre_eV": -6.52, "lower_mark_eV": -9.9, "upper_mark_eV": -1.9}, "Sn 5p": {"electrons_per_atom": 2.3, "centre_eV": -3.28, "lower_mark_eV": -8.4, "upper_mark_eV": -0.5}}, "states_at_the_fermi_level_per_eV_per_atom": 0.54, "mean_states_per_eV_per_atom_in_ranges_from_the_fermi_level": {"−1.5 to 0 eV": 0.49, "−0.3 to 0 eV": 0.51, "0 to 0.3 eV": 0.54, "0 to 1.5 eV": 0.55}, "shares_at_the_fermi_level_percent": {"Sn 5p": 70, "Sn 5s": 13, "In 5p": 9, "In 5s": 5, "the rest": 3}, "states_at_the_fermi_level_per_eV_per_atom_of_its_element": {"In 5s": 0.15, "In 5p": 0.3, "Sn 5s": 0.082, "Sn 5p": 0.45}}, "structure": {"cell": {"a": 4.212, "b": 15.694, "c": 4.917}, "sites": [["In", "2a", 0, 0, 0], ["Sn", "2c", 0.5, 0, 0.5], ["Sn", "4i", 0, 0.3316, 0], ["Sn", "4j", 0, 0.1647, 0.5]], "relaxed_in": "r²SCAN", "starting_structure": "a calculated one from the Alexandria database"}, "ground_state": {"method": "r²SCAN", "program": "our DFT code", "energy_above_hull_meV_per_atom": 199, "magnetic_order": "none"}, "notes_on_the_results": {"notes": ["Within 1.5 eV of the Fermi level the density of states, per eV and atom and averaged over about 0.1 eV, is highest (0.59) at +1.15 eV. Within 1.5 eV of the Fermi level it is lowest (0.47) at −0.45 eV.", "The remaining notes are on the crystal's structure and ground state.", "Started from a learned potential's guess instead, DFT relaxes the crystal into another form, with space group Cmmm and 28.08 Å³ per atom, which is 7 meV per atom lower, and which the energy above the hull doesn't count."]}, "run_times": {"this_property": ["Our DFT code, r²SCAN single point with density of states (6 atoms, 567 k-points, 3,584-point k-mesh for the density of states): 20 s on 16 vCPUs (AMD EPYC)."]}}